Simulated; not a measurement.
{"formula": "Fr3InSb2", "space_group": "Ibam", "property": "electric field gradients and quadrupole couplings", "method": {"name": "r²SCAN+rVV10", "program": "dft", "known_error": "In our tests on 74 crystals, 83 quadrupole couplings of various elements lay typically 10% from the measured ones, and within 25% four times in five, though small ones can be far off."}, "notes": ["The gradients are for atoms at rest. Vzz is the tensor's principal value of largest size. A coupling is the size of eQVzz/h, for the isotope's tabulated quadrupole moment Q (Stone, IAEA, INDC(NDS)-0833, 2021). A site's number counts its element's sites in the structure's order.", "Spin–orbit coupling is left out, which can move the gradients at and beside In and Sb. In our tests it moved some heavy elements' by next to nothing, and Bi's in Bi₂Se₃ by over half.", "We haven't compared a gradient at Fr1 and Fr2 with measurement, so the known error doesn't cover it.", "The remaining notes are on the crystal's structure and ground state.", "Nearly all the compounds of Fr from which the hull is built are copies of like elements' compounds, so a missing competing phase is likelier than usual.", "Without spin–orbit coupling, a narrow gap in r²SCAN+rVV10 of a compound of Sb, Te, Hg or Tl can be too wide as well as too narrow."], "caution": "Some of these results are doubtful; see the notes after them.", "values": {"sites": {"Fr1": {"Vzz_1e21_V_per_m2": -30.6, "asymmetry": 0.25}, "Fr2": {"Vzz_1e21_V_per_m2": -21.8, "asymmetry": 0.69}, "In": {"Vzz_1e21_V_per_m2": -0.71, "asymmetry": 0.87, "isotope": "115In", "quadrupole_coupling_size_MHz": 13.3, "highest_NQR_line_MHz": 2.08}, "Sb": {"Vzz_1e21_V_per_m2": -25.4, "asymmetry": 0.25, "Vzz_axis": "at 89° to its shortest bond (to In)", "isotope": "121Sb", "quadrupole_coupling_size_MHz": 333, "highest_NQR_line_MHz": 98.8}}}, "structure": {"cell": {"a": 9.04, "b": 16.549, "c": 7.721}, "sites": [["Fr", "4a", 0, 0, 0.25], ["Fr", "8j", 0.2201, 0.3277, 0], ["In", "4b", 0.5, 0, 0.25], ["Sb", "8j", 0.1745, 0.5932, 0]], "relaxed_in": "r²SCAN+rVV10", "starting_structure": "a guess, made by putting other elements into another crystal's structure, with its cell estimated from like compounds, by learned potentials and a fit to DFT's volumes"}, "ground_state": {"method": "r²SCAN+rVV10", "program": "dft", "energy_above_hull_meV_per_atom": 0, "magnetic_order": "none"}, "notes_on_the_results": {"notes": ["By Löwdin's projections, Sb's p orbital along the axis of Vzz holds 1.66 electrons, and the two across it 1.27 each on average. These counts move charge from anions to cations, so they compare only between sites with like neighbours, and to about 0.03 electron. In our tests such counts followed large changes of a gradient, but not always those of about 10%.", "Where the asymmetry is near 1, Vzz's sign and axis say little."]}, "run_times": {"this_property": ["r²SCAN+rVV10 single point with electric field gradients (12 atoms, 75 k-points): 1.9 min on 4 vCPUs (Intel Xeon).", "r²SCAN+rVV10 single point (12 atoms, 75 k-points): 2.2 min on 4 vCPUs (Intel Xeon).", "Together these used 16 vCPU-minutes."]}}